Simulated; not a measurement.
{"reaction": "Hf(OMe)4 → Hf(OMe)3 + OMe", "what": "Loss of OMe from tetramethoxohafnium as a radical, in the gas", "ligands": {"OMe": "methoxo"}, "about": "Each species is calculated as one uncharged molecule in vacuum, in its lowest form found, whatever its form in a real solid, liquid or vapour. Molecules are chosen to fill series, and some have never been made.", "series": ["Loss of OMe from M(OMe)4 as a radical, in the gas", "Loss of X from Hf(OMe)3X as a radical, in the gas", "Loss of X from HfX4 as a radical, in the gas", "Loss of OMe from Hf(OMe)3Z as a radical, in the gas", "Loss of OMe from Hf(OMe)Z3 as a radical, in the gas", "Loss of OMe from Hf(OMe)ₙ(NMe2)₄₋ₙ as a radical, in the gas", "Loss of OMe from Hf(OMe)ₙCl₄₋ₙ as a radical, in the gas", "Loss of OMe from Hf(OMe)ₙCp₄₋ₙ as a radical, in the gas"], "method": {"program": "The DFT code, in Gaussian basis sets, with all electrons and scalar relativity (X2C).", "structures": "Shapes, conformers and spins were searched with the learned potential OrbMol-v2. The lowest few of each spin were then relaxed in PBE0-D3(BJ), which also gave the harmonic vibrations. That used x2c-TZVPPall on C and H, and the energies' basis on other atoms.", "energies": "Single points on those structures, each with a search for lower electronic states, in x2c-TZVPPall (quadruple zeta from K on) with added diffuse functions, and with no counterpoise correction. Open shells are unrestricted, and so is a singlet where that lowers it. Each species has the spin that is lowest in ωB97M-V, which is the main method. ωB97M(2) is a double hybrid. Its second-order term can fail badly for a partly filled d shell, above all in the first row.", "CCSD(T)": "On restricted Hartree–Fock orbitals, in x2c-TZVPPall, plus MP2's change on going to x2c-QZVPPall with added diffuse functions. Hf to Hg instead have cc-pwCVTZ-PP and cc-pwCVQZ-PP, with core potentials. The valence is correlated, with any shells just under it, and the rest is frozen. It isn't extrapolated to a complete basis.", "thermal_terms": "An ideal gas at 1 bar, of rigid rotors with PBE0-D3(BJ)'s unscaled harmonic vibrations. The entropy of modes under about 100 cm⁻¹ is damped by Grimme's formula. Only one conformer counts, so entropies and free energies of floppy molecules are rough. All the methods share these terms, and the spin–orbit shift.", "charges_and_bond_orders": "Intrinsic charges and spin populations come from the DFT code's own form of intrinsic atomic orbitals, and bond orders are Wiberg–Mayer indices in similar orbitals.", "spin_orbit_coupling": "Its shift is that of self-consistent two-component PBE0, in a triple-zeta basis with spin–orbit core potentials on heavy atoms. A light degenerate radical has its first-order lowering instead, and a free F, Cl or Br atom has its hydride's shift plus that lowering (an atom's from the DFT code's built-in PBE atom)."}, "check_against_measurements": "This reaction counts as unchecked, as the check had too few cases like it. On 30 measured transition metals' bond enthalpies (nearly all to F, Cl or methyl, and none of them to Zr or Hf), ωB97M-V is off by a mean of 18 kJ/mol (4.8%), and passes the marks that were set beforehand.", "check_of_the_search": "Of 139 random reactions that were searched again, with 2.5 times the effort and other random starts, 0 of 263 species and 2 of 32 saddles came out over 4 kJ/mol lower. The largest fall in a barrier was 41 kJ/mol (13%). The reaction enthalpies moved by a mean of 0.1 kJ/mol (0.04%). That leaves out 1 whose repeat hadn't ended.", "products_less_reactants": {"enthalpy_at_298_K_kJ_per_mol": {"ωB97M-V": 482.4, "PBE0-D3(BJ)": 461.8, "r²SCAN-D4": 458.7, "ωB97M(2)": 484.6, "CCSD(T)": 495.5}, "agreement": "The 5 values agree on its sign. They span 37 kJ/mol, or 8% of ωB97M-V's.", "its_parts_kJ_per_mol": {"ωB97M-V electronic energy": 495.8, "spin–orbit shift": -0.9, "PBE0-D3(BJ) zero-point energy": -13.1, "heating to 298 K": 0.5}, "PBE0-D3(BJ)_entropy_at_298_K_J_per_mol_K": 186, "ωB97M-V_Gibbs_energy_at_1_bar_kJ_per_mol": {"298 K": 427, "500 K": 385, "700 K": 343}, "D3(BJ)_dispersion's_part_of_PBE0's_value_kJ_per_mol": 7.2}, "the_broken_bond_in_PBE0-D3(BJ)": {"ligand": "OMe", "distances_Å": {"Hf–O": 1.916}, "bond_order": 0.96, "relaxed_force_constant_N_per_m": 406, "ligand's_intrinsic_charge_e": -0.39, "ligand's_Bader_charge_e": -0.67, "electronic_energy_to_part_the_unrelaxed_fragments_kJ_per_mol": 504, "their_relaxation_afterwards_kJ_per_mol": {"the rest": -25, "the ligand": -5}}, "ceilings_on_the_rate": {"method": "A rough ceiling, as no path was searched: the equilibrium constant, times the rate at which the two products would rejoin if every collision of hard spheres 5 Å across did so, and at most kT/h. A barrier to rejoining, a change of spin or the need to line up makes the real rate lower, perhaps by powers of ten. It's the forward rate alone, in the high-pressure limit, so a small molecule at a reactor's pressure can be far slower, and a surface far faster. The rates aren't checked against measurements, and an error of 10 kJ/mol changes one 8-fold at 300 °C. The methods share their entropies, whose error can be tenfold too, and isn't in the spread.", "200 °C": {"log10_of_the_rate_per_s": {"ωB97M-V": -33.3, "PBE0-D3(BJ)": -31.0, "r²SCAN-D4": -30.7, "ωB97M(2)": -33.5, "CCSD(T)": -34.7}, "spread_across_methods_in_powers_of_ten": 4.1, "in_ωB97M-V": {"set_by": "the products' parting", "ΔH_kJ_per_mol": 481, "log10_of_the_prefactor_of_exp(−ΔH/RT)_per_s": 19.8}}, "300 °C": {"log10_of_the_rate_per_s": {"ωB97M-V": -23.9, "PBE0-D3(BJ)": -22.0, "r²SCAN-D4": -21.7, "ωB97M(2)": -24.1, "CCSD(T)": -25.1}, "spread_across_methods_in_powers_of_ten": 3.4, "in_ωB97M-V": {"set_by": "the products' parting", "ΔH_kJ_per_mol": 480, "log10_of_the_prefactor_of_exp(−ΔH/RT)_per_s": 19.8}}, "400 °C": {"log10_of_the_rate_per_s": {"ωB97M-V": -17.3, "PBE0-D3(BJ)": -15.7, "r²SCAN-D4": -15.5, "ωB97M(2)": -17.5, "CCSD(T)": -18.3}, "spread_across_methods_in_powers_of_ten": 2.9, "in_ωB97M-V": {"set_by": "the products' parting", "ΔH_kJ_per_mol": 479, "log10_of_the_prefactor_of_exp(−ΔH/RT)_per_s": 19.9}}}, "species": [{"species": "Hf(OMe)4", "name": "tetramethoxohafnium", "formula": "C4H12HfO4", "spin": "singlet", "starts_relaxed": {"by the learned potential": 32, "by DFT, until clearly higher": 1}, "in_PBE0-D3(BJ)": {"bonds_to_the_centre": [{"ligand": "OMe", "count": 4, "distances_Å": {"Hf–O": 1.915}, "bond_order": 0.96, "relaxed_force_constant_N_per_m": 408, "ligand's_intrinsic_charge_e": -0.39}], "angles_degrees": {"O–Hf–O": [109, 110]}, "centre's_charge_e": {"intrinsic": 1.58, "Bader": 2.69}, "dipole_moment_D": 0.06, "highest_filled_level_eV": -7.51, "orbital_gap_eV": 7.24, "zero_point_energy_kJ_per_mol": 433.2, "entropy_at_298_K_J_per_mol_K": 530, "strongest_harmonic_infrared_bands_[cm⁻¹,km/mol]": [[210, 117], [489, 280], [1229, 2054], [3002, 508], [3067, 325]], "atoms_Å": "Hf 0.000 0.000 0.000; C -1.729 -0.359 2.786; O -1.004 -0.218 1.616; H -2.666 -0.895 2.602; H -1.158 -0.920 3.533; H -1.976 0.620 3.212; C -1.537 -1.519 -2.493; O -0.899 -0.893 -1.437; H -1.780 -0.801 -3.283; H -0.901 -2.298 -2.926; H -2.470 -1.989 -2.163; C 3.018 -1.276 0.395; O 1.749 -0.748 0.228; H 3.200 -2.086 -0.318; H 3.142 -1.680 1.406; H 3.783 -0.508 0.240; C 0.259 3.214 -0.699; O 0.148 1.866 -0.403; H 1.310 3.503 -0.807; H -0.257 3.451 -1.635; H -0.182 3.825 0.096"}}, {"species": "Hf(OMe)3", "name": "trimethoxohafnium", "formula": "C3H9HfO3", "spin": "doublet", "⟨S²⟩_in_ωB97M-V": 0.751, "starts_relaxed": {"by the learned potential": 32, "by DFT, until clearly higher": 1}, "in_PBE0-D3(BJ)": {"bonds_to_the_centre": [{"ligand": "OMe", "count": 3, "distances_Å": {"Hf–O": 1.909}, "bond_order": 1.01, "relaxed_force_constant_N_per_m": 411, "ligand's_intrinsic_charge_e": -0.38}], "angles_degrees": {"O–Hf–O": [120]}, "centre's_charge_e": {"intrinsic": 1.15, "Bader": 2.07}, "centre's_intrinsic_spin_population": 1.04, "dipole_moment_D": 0.01, "highest_filled_level_eV": -4.47, "orbital_gap_eV": 3.16, "zero_point_energy_kJ_per_mol": 324.6, "entropy_at_298_K_J_per_mol_K": 483, "strongest_harmonic_infrared_bands_[cm⁻¹,km/mol]": [[174, 31], [493, 152], [1222, 1393], [3010, 346], [3079, 203]], "atoms_Å": "Hf 0.000 0.000 0.000; C -3.050 -1.047 0.682; O -1.767 -0.606 0.394; H -3.733 -0.807 -0.138; H -3.430 -0.573 1.593; H -3.061 -2.131 0.830; C 1.439 -0.848 -2.841; O 0.834 -0.495 -1.644; H 0.697 -1.205 -3.563; H 2.171 -1.646 -2.682; H 1.959 0.009 -3.280; C 1.607 1.897 2.164; O 0.934 1.097 1.252; H 0.916 2.586 2.661; H 2.382 2.488 1.666; H 2.087 1.282 2.932"}}, {"species": "OMe", "name": "methoxyl radical", "formula": "CH3O", "smiles": "C[O]", "spin": "doublet", "⟨S²⟩_in_ωB97M-V": 0.754}], "run_times": ["search over shapes, conformers and spins, with the learned potential OrbMol-v2, 3 runs (5 to 21 atoms): 16 to 111 s each on 4 vCPUs (AMD EPYC).", "PBE0-D3(BJ) relaxations and vibrations, in the DFT code, 2 runs (16 to 21 atoms): 184 to 288 s each on 8 vCPUs (AMD EPYC).", "single points in four functionals, with PBE0's charges and bond orders, in the DFT code, 2 runs (16 to 21 atoms): 114 to 140 s each on 8 vCPUs (AMD EPYC).", "PBE0-D3(BJ) relaxations and vibrations, in the DFT code (5 atoms): 26 s on 4 vCPUs (AMD EPYC).", "single points in four functionals, with PBE0's charges and bond orders, in the DFT code (5 atoms): 17 s on 4 vCPUs (AMD EPYC).", "PBE0 single points without and with spin–orbit coupling, in the DFT code, 2 runs (16 to 21 atoms): 9 to 48 s each on 8 vCPUs (AMD EPYC).", "CCSD(T) in a triple-zeta basis, and MP2 in a quadruple-zeta one, in the DFT code, 2 runs (16 to 21 atoms): 528 to 1,003 s each on 32 vCPUs (AMD EPYC).", "CCSD(T) in a triple-zeta basis, and MP2 in a quadruple-zeta one, in the DFT code, in which at least one calculation stopped for want of memory (16 atoms): 110 s on 16 vCPUs (AMD EPYC).", "PBE0 single points without and with spin–orbit coupling, in the DFT code (5 atoms): 7 s on 4 vCPUs (AMD EPYC).", "CCSD(T) in a triple-zeta basis, and MP2 in a quadruple-zeta one, in the DFT code (5 atoms): 16 s on 4 vCPUs (AMD EPYC).", "PBE0-D3(BJ) single points of the two unrelaxed fragments, in the DFT code (16 atoms): 11 s on 8 vCPUs (AMD EPYC)."]}